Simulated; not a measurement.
{"formula": "Cs4K2SbAs", "space_group": "P-6m2", "property": "refractive index and optical absorption", "method": {"name": "r²SCAN+rVV10 by independent particles, moved to HSE06's gap, without excitons, local fields, phonons or spin–orbit coupling", "program": "dft", "known_error": "In our tests on 54 crystals with direct gaps over 1.2 eV, it missed the refractive index measured below the gap by 3% on average, while Abbe numbers were about a quarter too high, and absorption near the edge was often only half the measured."}, "notes": ["If p, d or f levels of Sb form a band edge, spin–orbit coupling mixes them, which can brighten a weak or forbidden transition, though not one that parity forbids, and can shrink the spread between polarisations."], "caution": "Some of these results are doubtful; see the notes after them.", "structure": {"cell": {"a": 6.042, "c": 11.67}, "sites": [["Cs", "2g", 0, 0, 0.3389], ["Cs", "2h", "1/3", "2/3", 0.1714], ["K", "1e", "2/3", "1/3", 0], ["K", "1f", "2/3", "1/3", 0.5], ["Sb", "1a", 0, 0, 0], ["As", "1d", "1/3", "2/3", 0.5]], "relaxed_in": "r²SCAN+rVV10", "starting_structure": "a calculated one from the Open Quantum Materials Database"}, "values": {"refractive_index_at_long_wavelengths": 2.6, "electronic_permittivity": 6.75, "refractive_index_at_589_nm": 2.12, "refractive_index_at_589_nm_by_polarisation": {"across c": 1.66, "along c": 3.26}, "birefringence_at_long_wavelengths": 0.068, "birefringence_at_589_nm": 1.593, "abbe_number": null, "onset_of_direct_absorption_at_1_per_μm_eV": 1.1, "onset_above_band_gap_eV": 0.38, "onset_of_direct_absorption_at_10_per_μm_eV": 1.69, "direct_absorption_at_589_nm_per_μm": 49, "efficiency_of_an_ideal_solar_cell_0.5_μm_thick_by_direct_absorption_percent": 17.7}, "ground_state": {"method": "r²SCAN+rVV10", "program": "dft", "energy_above_hull_meV_per_atom": 13, "magnetic_order": "none"}, "notes_on_the_results": {"notes": ["Every transition is moved up by 0.28 eV, which makes the least direct gap 0.90 eV, as in HSE06. The band gap in HSE06 is 0.72 eV, and without phonons nothing is absorbed between the two.", "The transition across r²SCAN+rVV10's least direct gap, at Γ, is weak: its Kane energy 2|p|²/m is 0.01 eV, as a mean over polarisations (0.02 across c and 0.00 along c). That is summed over the 2 transitions within about 0.03 eV of the lowest. The first transition at that point whose mean Kane energy is 1 eV or more lies 0.34 eV higher.", "Some polarisation reaches 1 per μm at 0.99 eV, and at 1.25 eV all of them do, a spread of 0.26 eV. By axis, it is first reached at 1.25 eV across c and 0.99 eV along c.", "Up to 8 eV, the mean ε₂, smoothed by 0.1 eV, has peaks of 10 at 2.0 eV, 6.9 at 3.2 eV, 8.3 at 3.7 eV and 2.5 at 6.1 eV.", "Light of 589 nm lies above the direct gap, so the index there is the real part of a complex one, which we haven't tested and which can change fast with the wavelength. The mean index doesn't rise from 656 nm to 486, where it is 3.33 and 1.86, so it has no Abbe number.", "Sunlight (AM1.5G) offers 59.4 mA/cm² above the band gap of 0.72 eV, of which a film 500 nm thick on a mirror, with no reflection at its front, absorbs 43.9 by direct transitions. With only the radiative loss of a perfect absorber with that gap, a film's efficiency would be 17.7%.", "Spin–orbit coupling, which is left out, narrows the least direct gap by 0.14 eV, and may move the onsets by as much.", "The onsets share the error of HSE06's gap. In our tests on 27 semiconductors to which it gave under 1 eV, HSE06 missed the measured gap by 0.2 eV on average.", "The remaining notes are on the crystal's structure and ground state.", "In r²SCAN+rVV10, a gap as narrow as this crystal's is often half the real one, or less."]}, "run_times": {"this_property": ["HSE06 single point with band energies (8 atoms, 75 k-points, bands at 5 k-points): 28 s on 16 vCPUs (Intel Xeon).", "r²SCAN+rVV10 single point with independent-particle optics (8 atoms, 108 k-points, 103 bands, k·p interpolation between the k-points): 70 s on 4 vCPUs (Intel Xeon).", "r²SCAN+rVV10 single point with independent-particle optics (8 atoms, 108 k-points, 1 k-point for the optics, 16 empty bands): 46 s on 4 vCPUs (Intel Xeon).", "Together these used 15 vCPU-minutes."]}}